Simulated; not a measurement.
{"formula": "Tl2Y2PaS6", "space_group": "C2/m", "property": "electric field gradients and quadrupole couplings", "method": {"name": "r²SCAN+rVV10", "program": "dft", "known_error": "In our tests on 74 crystals, none a known magnet or with a U, 83 quadrupole couplings lay typically 10% from the measured ones, but small ones can be far off, and in four salts with nearly degenerate d orbitals Fe's Mössbauer splittings were mostly 1.6 to 3 times too large."}, "notes": ["The gradients are for atoms at rest. Vzz is the tensor's principal value of largest size. A coupling is the size of eQVzz/h, for the isotope's tabulated quadrupole moment Q (Stone, IAEA, INDC(NDS)-0833, 2021). A site's number counts its element's sites in the structure's order.", "Spin–orbit coupling is left out, which can move the gradients at and beside Tl and Pa. In our tests it moved some heavy elements' by next to nothing, and Bi's in Bi₂Se₃ by over half.", "We haven't compared a gradient at Tl with measurement, so the known error doesn't cover it.", "The gradients are those of the magnetic state, whose order, uneven filling of the orbitals or slight distortion can give a site a gradient or an asymmetry that the structure's symmetry forbids. Where it makes a site's atoms differ, the largest is given. An NQR line leaves out the hyperfine field of that order, which would split it.", "The remaining notes are on the crystal's structure and ground state.", "Few compounds of Pa have been made, so a missing competing phase is likelier than usual.", "A partly filled 5f shell has several states in r²SCAN, and a calculation can end in one that is up to 0.1 eV per atom above the lowest, with another gap and another ranking of the magnetic orders.", "r²SCAN puts the filled 5f levels of protactinium too high and the empty ones too low, so the real gap may be much wider than r²SCAN's.", "With spin–orbit coupling a gap in r²SCAN+rVV10 is usually too narrow, so it needn't be nearer the real one than the gap without.", "r²SCAN+rVV10 can choose the wrong magnetic order, or give one to a crystal that really has none."], "caution": "The crystal's structure or ground state is in some doubt; see the notes after the results.", "values": {"sites": {"Tl": {"Vzz_1e21_V_per_m2": -7.14, "asymmetry": 0.08}, "Y": {"Vzz_1e21_V_per_m2": 2.49, "asymmetry": 0.2}, "Pa": {"Vzz_1e21_V_per_m2": null}, "S1": {"Vzz_1e21_V_per_m2": -2.75, "asymmetry": 0.33, "Vzz_axis": "towards a neighbouring Pa", "isotope": "33S", "quadrupole_coupling_size_MHz": 4.61, "highest_NQR_line_MHz": 2.35}, "S2": {"Vzz_1e21_V_per_m2": 1.62, "asymmetry": 0.5, "Vzz_axis": "at 70° to its shortest bond (to Pa)", "isotope": "33S", "quadrupole_coupling_size_MHz": 2.72, "highest_NQR_line_MHz": 1.41}}}, "structure": {"cell": {"a": 6.936, "b": 12.026, "c": 7.816, "beta": 107.35}, "sites": [["Tl", "4g", 0, 0.1677, 0], ["Y", "4h", 0, 0.3336, 0.5], ["Pa", "2c", 0, 0, 0.5], ["S", "4i", 0.2639, 0, 0.3014], ["S", "8j", 0.2309, 0.1666, 0.6975]], "relaxed_in": "r²SCAN+rVV10", "starting_structure": "a calculated one from the Alexandria database"}, "ground_state": {"method": "r²SCAN+rVV10", "program": "dft", "energy_above_hull_meV_per_atom": 38, "magnetic_order": "ferromagnetic", "kind_of_order_is_decided_in_this_method": false}, "notes_on_the_results": {"notes": ["In 10²¹ V/m², Vzz comes out as +13.5 (asymmetry 0.27) at Pa. That isn't given as a value, since the f shell may be partly filled, and this calculation can't be relied on for which of its orbitals are filled.", "By Löwdin's projections, S1's p orbital along the axis of Vzz holds 1.58 electrons, and the two across it 1.55 each on average; S2's p orbital along the axis of Vzz holds 1.54 electrons, and the two across it 1.57 each on average. These counts move charge from anions to cations, so they compare only between sites with like neighbours, and to about 0.03 electron. In our tests an imbalance of under 0.2 electron followed the gradient poorly.", "The remaining notes are on the crystal's structure and ground state.", "The ground state's moments on protactinium are the spins alone, without the orbital moments that spin–orbit coupling brings. The real moments on protactinium, and their order, may be quite different, or they may vanish.", "The magnetic order is undecided, since the lowest states are too close to rank with confidence."]}, "run_times": {"this_property": ["r²SCAN+rVV10 single point with electric field gradients (11 atoms, 160 k-points, spin-polarised): 26 s on 16 vCPUs (AMD EPYC).", "r²SCAN+rVV10 single point (11 atoms, 160 k-points, spin-polarised): 46 s on 16 vCPUs (Intel Xeon).", "Together these used 19 vCPU-minutes."]}}